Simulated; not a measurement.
{"formula": "Cu2HfTe2Se", "space_group": "C2/m", "property": "point defect", "of": {"defect": "Fe on Hf's site"}, "method": {"name": "HSE06 supercell at one k-point, with the atoms held where r²SCAN left them after a search in PBEsol, and corrected for its size", "program": "VASP 6.6.1, with our DFT code for the band gap and the permittivities, our DFT code for the step to the valence-band top, and pydefect 0.10.1 for the correction", "known_error": "Twelve levels of V to Ni in five semiconductors, none an oxide or halide, lay 0.2 eV too near the valence band on average and up to 0.75. Any check of this hybrid's levels against measurement, here or in the notes, used r²SCAN's step from the supercell's highest filled level to the valence-band top. None was repeated with the hybrid's own step, which is used here. That step is calculated in our DFT code, and is taken to be the same in VASP."}, "notes": ["Charges from +2 to −4 were calculated, in a supercell of 48 atoms whose images lie 10.8 Å apart. There, at one mean-value k-point, away from Γ, VASP relaxed 40 defect structures with PBEsol, and then, with r²SCAN, the best at each charge that the defect held. A relaxation stops, often at its first step in the second functional, once it is predicted to gain under 4 meV more in the first or 8 meV in the second, and that gain is counted. One that runs out of steps may have up to 50 meV left. The size correction (after Kumagai and Oba) uses a static permittivity of 11 to 20 by axis.", "Where Fe has a partly filled d or f shell, its levels are less sure, since its structures and spins come from semilocal functionals, and a hybrid too can misplace such a shell.", "Only the nearest neighbours are listed, so longer bonds may be left out.", "The remaining notes are on the crystal's structure and ground state.", "r²SCAN puts Cu's and Ag's filled d levels too high, so such a compound's gap is typically 0.6 to 1.1 eV too narrow, and can close."], "caution": "Some of these results are doubtful; see the notes after them.", "values": {"host_band_gap_eV": 0.89, "stable_charges": [0, -1, -2], "further_charges_may_be_stable": true, "transition_levels": [{"charges": "0/-1", "above_valence_band_eV": null, "below_conduction_band_eV": null}, {"charges": "-1/-2", "above_valence_band_eV": 0.28, "below_conduction_band_eV": 0.61}]}, "structure": {"cell": {"a": 19.885, "b": 4.021, "c": 7.238, "beta": 98.39}, "sites": [["Cu", "4i", 0.0451, 0, 0.1569], ["Cu", "4i", 0.287, 0, 0.5761], ["Hf", "4i", 0.3579, 0, 0.9488], ["Te", "4i", 0.2498, 0, 0.2166], ["Te", "4i", 0.419, 0, 0.6294], ["Se", "4i", 0.083, 0, 0.854]], "relaxed_in": "r²SCAN", "starting_structure": "a calculated one from the Open Quantum Materials Database"}, "ground_state": {"method": "r²SCAN", "program": "our DFT code", "energy_above_hull_meV_per_atom": 14, "magnetic_order": "none"}, "notes_on_the_results": {"notes": ["VASP then ran HSE06 on four of the defect's structures and on the perfect cell, with the atoms held. Those are the states that were stable in r²SCAN or might become so, with any other spin that lay lowest in PBEsol but that neither of the two could hold, and the hybrid hasn't tested any other charge. The valence-band top is the perfect cell's highest level, moved by HSE06's own step from its k-point to the true top, and the gap of 0.9 eV is HSE06's by our DFT code. These values leave out spin–orbit coupling, which narrows the ground state's gap by 0.09 eV. The step from the perfect cell's highest filled level to the valence-band top is 0.38 eV, by two HSE06 runs in our DFT code on r²SCAN's structures: the perfect supercell at its one k-point, and the crystal's own cell on a k-mesh. Having only one k-point shifts that level, usually downwards through the exact exchange, and counting the step from it cancels that error.", "As the Fermi level rises through the gap, the defect's charge goes from 0 to −1, then −2. (0/−1) isn't settled: at a charge of 0, a further hole may well be held like the one before it, but this method can't show by how much. (−1/−2) lies 0.28 eV above the valence-band top and 0.61 eV below the conduction-band bottom. It isn't known whether the defect can turn positive.", "Counting from the valence-band top, the study from r²SCAN's energies, in the same gap, has (0/−1) not settled; (−1/−2) at 0.78 eV.", "At a charge of −2, with four unpaired electrons and 93% of the atoms' spin on one Fe, it has 2 Se at 2.60 Å, 4 Te at 2.65 to 3.19 Å and 3 Cu at 2.74 to 2.91 Å, where Hf had 2 Se at 2.64 Å, 4 Te at 2.76 to 3.10 Å and 3 Cu at 2.86 to 2.96 Å. At a charge of −1, with five unpaired electrons and 81% of the atoms' spin on one Fe, it has 2 Se at 2.55 Å, 4 Te at 2.61 to 3.24 Å and 3 Cu at 2.74 to 2.87 Å, where Hf had 2 Se at 2.64 Å, 4 Te at 2.76 to 3.10 Å and 3 Cu at 2.86 to 2.96 Å.", "In HSE06 some of the charge is in a band at a charge of +2 and 0, so those are left out.", "These further numbers aren't settled. A state at a charge of 0 isn't counted, since some of the charge is in a band. If it is counted, then by HSE06's own states, at +2, 0, −1 and −2, (0/−1) lies 0.08 eV inside the valence band. The energy of so spread a hole depends on the cell. At its one k-point, the perfect crystal's highest filled level lies 0.38 eV below the valence-band top, and the hole gains up to 0.11 eV by exchange with itself."]}, "run_times": {"this_property": ["Our DFT code, r²SCAN single point (12 atoms, 36 k-points): 14 s on 4 vCPUs (AMD EPYC).", "Our DFT code, HSE06 single point with band energies (12 atoms, 64 k-points, bands at 4 k-points): 6.8 min on 16 vCPUs (AMD EPYC).", "Our DFT code, HSE06 single point (12 atoms, 64 k-points): 3.2 min on 16 vCPUs (AMD EPYC).", "Our DFT code, r²SCAN single point with band energies (12 atoms, 80 k-points, bands at 4 k-points): 19 s on 4 vCPUs (AMD EPYC).", "Our DFT code, r²SCAN DFPT Γ-point phonons, permittivity and Born charges with their ground state (12 atoms, 135 k-points, 375-point k-mesh for the density and further k-points of its own for the field's response): 5.8 min on 16 vCPUs (AMD EPYC).", "pydefect, finite-size charge corrections, 44 runs: 2 to 7 s each on 4 vCPUs, summing to 1.7 min.", "Our DFT code, HSE06 single point of the perfect supercell for the step to the valence-band top (48 atoms, 1 k-point): 41 s on 16 vCPUs (Intel Xeon).", "Our DFT code, HSE06 single point with band edges for the step to the valence-band top (12 atoms, 84 k-points): 2.1 min on 16 vCPUs (Intel Xeon).", "Its runs, timed or not, include those on the perfect crystal, and the semilocal search for the defect's structures."]}}